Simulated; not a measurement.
{"formula": "Sr2Pd2Sn", "space_group": "Fdd2", "property": "Bader charges", "method": {"name": "r²SCAN, with Bader's analysis of the density", "program": "our DFT code", "known_error": "In our tests on over 100 crystals, our DFT code's and VASP's mean charges of an element differed by 0.01 e in the median, and by about 0.3 e at most, in perchlorates, where our DFT code's match a calculation with all the electrons."}, "notes": ["A Bader charge is not an oxidation state: in a salt it's usually smaller, and in an alloy it also counts how the atoms share the space.", "Our own script averages the atoms' charges, and gives any maximum of the density on a bond between two like atoms of a non-metal or metalloid to those atoms.", "Electrons between the atoms, as in an electride, count as an atom's unless the density has a maximum there.", "The values leave out spin–orbit coupling."], "caution": "The crystal's structure or ground state is in some doubt; see the notes after the results.", "values": {"mean_charges_e": {"Sr": 1.34, "Pd": -1.06, "Sn": -0.56}, "mean_basin_volumes_Å3": {"Sr": 20.5, "Pd": 28.2, "Sn": 32.3}}, "structure": {"cell": {"a": 10.605, "b": 16.4, "c": 5.961}, "sites": [["Sr", "16b", 0.082, 0.2018, 0], ["Pd", "16b", 0.0858, 0.1254, 0.5037], ["Sn", "8a", 0, 0, 0.2532]], "relaxed_in": "r²SCAN", "starting_structure": "a calculated one, made by putting other elements into a structure from the Materials Project or the Crystallography Open Database and relaxing it with the learned potential PET-OMat"}, "ground_state": {"method": "r²SCAN", "program": "our DFT code", "energy_above_hull_meV_per_atom": 0, "magnetic_order": "none"}, "notes_on_the_results": {"notes": ["The remaining notes are on the crystal's structure and ground state.", "Learned potentials relaxed some other structures of this formula and put them higher, and DFT didn't calculate them, so one may still be lower."]}, "run_times": {"this_property": ["Our DFT code, r²SCAN single point with Bader charges (10 atoms, 324 k-points): 63 s on 4 vCPUs (AMD EPYC)."]}}